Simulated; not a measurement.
{"formula": "Li3RuO4", "space_group": "P2/c", "property": "refractive index and optical absorption", "method": {"name": "r²SCAN by independent particles, moved to HSE06's gap, without excitons, local fields, phonons or spin–orbit coupling", "program": "dft", "known_error": "We have no test on magnets, and in our tests on 54 other crystals with direct gaps over 1.2 eV, it missed the refractive index measured below the gap by 3% on average."}, "notes": ["In a magnet one shift for all transitions is crude, and those within an ion's own shell, which colour many such crystals, are missing.", "The onsets share the error of HSE06's gap. In our one test on a magnet of a 4d or 5d metal HSE06's gap was about 2 eV wider than the measured one, and in 44 magnetic insulators of 3d metals it missed by 0.7 eV on average.", "The remaining notes are on the crystal's structure and ground state.", "r²SCAN can choose the wrong magnetic order, or give one to a crystal that really has none."], "caution": "The crystal's structure or ground state is in some doubt; see the notes after the results.", "values": {"refractive_index_at_long_wavelengths": 2.3, "electronic_permittivity": 5.27, "refractive_index_at_589_nm": 2.47, "refractive_index_at_589_nm_by_polarisation": {"at 9° from a": 2.36, "along b": 2.49, "nearly perpendicular to the ab plane": 2.56}, "birefringence_at_long_wavelengths": 0.145, "birefringence_at_589_nm": 0.194, "abbe_number": 6.9, "onset_of_direct_absorption_at_1_per_μm_eV": 2.84, "onset_above_band_gap_eV": 0.02, "onset_of_direct_absorption_at_10_per_μm_eV": 2.9, "direct_absorption_at_589_nm_per_μm": 0, "efficiency_of_an_ideal_solar_cell_0.5_μm_thick_by_direct_absorption_percent": 6.5}, "structure": {"cell": {"a": 5.085, "b": 5.857, "c": 5.077, "beta": 110.24}, "sites": [["Li", "2e", 0, 0.1051, 0.25], ["Li", "2e", 0, 0.6345, 0.25], ["Li", "2f", 0.5, 0.879, 0.25], ["Ru", "2f", 0.5, 0.3553, 0.25], ["O", "4g", 0.2574, 0.1377, 0.0198], ["O", "4g", 0.2748, 0.3893, 0.4939]], "relaxed_in": "r²SCAN", "starting_structure": "a measured one from the Crystallography Open Database"}, "ground_state": {"method": "r²SCAN", "program": "dft", "energy_above_hull_meV_per_atom": 0, "magnetic_order": "antiferromagnetic"}, "notes_on_the_results": {"notes": ["Every transition is moved up by 1.32 eV, which makes the least direct gap 2.84 eV, as in HSE06. That is also its band gap, to within 0.02 eV.", "The transition across r²SCAN's least direct gap is forbidden or nearly so: its Kane energy 2|p|²/m is under 0.01 eV. No transition at that point up to 3.0 eV higher has a mean Kane energy of 1 eV. But absorption is strong just above that gap, so the transition across the least direct gap doesn't describe the edge.", "The polarisations' onsets lie close together: their spread, from where one reaches 1 per μm to where all do, is 0.02 eV.", "Up to 10 eV, the mean ε₂, smoothed, has peaks of 4.9 at 3.2 eV, 6.2 at 4.5 eV, 4.9 at 5.3 eV and 7.7 at 7.9 eV.", "Sunlight (AM1.5G) offers 3.0 mA/cm² above the band gap of 2.82 eV, of which a film 500 nm thick on a mirror, with no reflection at its front, absorbs 2.8. With only the radiative loss of a perfect absorber with that gap, a film's efficiency would be 6.5%.", "The remaining notes are on the crystal's structure and ground state.", "Without a U, the gap in r²SCAN of a compound with moments on an open d shell can be several times too narrow.", "The ground state leaves out spin–orbit coupling, which is strong on Ru, and can change or remove the moments, and with them the order and any gap."]}, "run_times": {"this_property": ["HSE06 single point with band energies (32 atoms, 24 k-points, bands at 10 k-points, spin-polarised): 47 s on 16 vCPUs (AMD EPYC).", "r²SCAN single point with independent-particle optics, 2 runs (32 atoms, 144 k-points, spin-polarised): 28 s (1 k-point for the optics, 61 empty bands) and 7.8 min (93 empty bands) on 16 vCPUs (AMD EPYC).", "Together these used 2.4 vCPU-hours."]}}